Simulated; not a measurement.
{"formula": "NbV2Ga4", "space_group": "I4/mmm", "property": "Bader charges", "method": {"name": "r²SCAN, with Bader's analysis of the density", "program": "our DFT code", "known_error": "In our tests on over 100 crystals, our DFT code's and VASP's mean charges of an element differed by 0.01 e in the median, and by about 0.3 e at most, in perchlorates, where our DFT code's match a calculation with all the electrons."}, "notes": ["A Bader charge is not an oxidation state: in a salt it's usually smaller, and in an alloy it also counts how the atoms share the space.", "Our own script averages the atoms' charges, and gives any maximum of the density on a bond between two like atoms of a non-metal or metalloid to those atoms.", "Electrons between the atoms, as in an electride, count as an atom's unless the density has a maximum there."], "caution": "The crystal's structure or ground state is in some doubt; see the notes after the results.", "structure": {"cell": {"a": 6.37, "c": 5.167}, "sites": [["Nb", "2a", 0, 0, 0], ["V", "4d", 0, 0.5, 0.25], ["Ga", "8h", 0.3016, 0.3016, 0]], "relaxed_in": "r²SCAN", "starting_structure": "a calculated one from the Alexandria database"}, "values": {"mean_charges_e": {"Nb": 0.88, "V": 0.74, "Ga": -0.59}, "mean_basin_volumes_Å3": {"Nb": 16.7, "V": 11.3, "Ga": 16.4}}, "ground_state": {"method": "r²SCAN", "program": "our DFT code", "energy_above_hull_meV_per_atom": 0, "magnetic_order": "antiferromagnetic"}, "notes_on_the_results": {"notes": ["The remaining notes are on the crystal's structure and ground state.", "Only some starts reach its moments, and DFT often gives such a metal moments that the real one lacks, so this one's may not be real."]}, "run_times": {"this_property": ["Our DFT code, r²SCAN single point with Bader charges (14 atoms, 432 k-points, spin-polarised): 27 s on 16 vCPUs (AMD EPYC)."]}}